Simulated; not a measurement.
{"material": "amorphous Si₇₉B₂₁ oxynitride with 24% N", "family": "silicate glasses and oxynitrides", "design": {"base": "Si", "second": "B", "second_percent": 21, "third": null, "third_percent": 0, "fourth": null, "fourth_percent": 0, "nitrogen": 24}, "nominal_atomic_percent": {"B": 7.8, "N": 15.08, "O": 47.77, "Si": 29.35}, "method": "One cell of this glass, which learned potentials quenched from the melt and DFT then relaxed. One cell's values scatter about the glass's. Springs kept the hot anions from pairing. So fast a quench leaves more disorder than a real glass has, and the composition may really crystallise or unmix. VASP then calculated the cells in r²SCAN+rVV10 at one k-point, without spin. A cell counts as relaxed if no force is over 0.15 eV/Å. A learned potential proposes how the ions follow a strain or a field, and directions in which it slides are pinned. That can leave one cell's modulus a fifth too high. The moduli are Voigt's averages, an upper bound. Neighbours are counted within 1.32 times the cation's usual distance to its three nearest anions, and their means are over the cations. The mean bond length averages each kind of bond's median. The formation energy is from the elements' crystals and molecules, whose runs had their own cutoff and k-meshes, with no correction. The electrons' responses are plain r²SCAN's. The spectrum is of independent electrons on a finer mesh, with the empty bands raised by HSE06's shift. Tauc's line is fitted where α is 30,000 to 200,000 per cm, and no gap is given where it ends well below the cells' lowest transitions. The index is at 633 nm, from ε∞ in a finite field, with that spectrum's dispersion.", "check_against_measurements": {"summary": "Against measurements on dense films and bulk glasses of oxides and oxynitrides, this method's mean error, and its root-mean-square error in a change, were: density 1% low and 5% (45 cases); Young's modulus 18% low and 21% (29 cases); index 1% high and 3% (34 cases); dielectric constant κ 3% low and 37% (76 cases); Tauc gap 13% low and 23% (31 cases, and 1 with no value). Over amorphous materials of all sorts, they were 1% high and 2% for 50 bond lengths, and 1% high and 13% for 53 coordination numbers. No formation energy or thermal conductivity was compared.", "properties": {"density": {"bar": "met", "least_change_taken_as_resolved": "12%"}, "Young's modulus": {"bar": "missed, with an error in a change of 21% (23% among films), against a bar of 11% and 64% for predicting no change", "least_change_taken_as_resolved": "26%"}, "refractive index": {"bar": "missed, with an error in a change of 4.1% among films, against a bar of 3.5% and 19% for predicting no change", "least_change_taken_as_resolved": "7%"}, "dielectric constant κ": {"bar": "missed, with an error in a change of 37% (45% among films), against a bar of 15% and 90% for predicting no change", "least_change_taken_as_resolved": "57%"}, "Tauc gap": {"bar": "missed, with an error in a change of 23%, against a bar of 9% and 39% for predicting no change", "least_change_taken_as_resolved": "26%"}, "mean bond length": {"bar": "missed, with an error in a change of 2.7% among films, against a bar of 2% and 22% for predicting no change", "least_change_taken_as_resolved": "4%"}, "mean coordination number": {"bar": "missed, with an error in a change of 13% (15% among films), against a bar of 10% and 69% for predicting no change", "least_change_taken_as_resolved": "17%"}}}, "caution": "Some of these results are doubtful; see the notes after them.", "atoms_in_the_cell": {"B": 8, "N": 14, "O": 47, "Si": 28}, "density_g_per_cm3": 2.308, "youngs_modulus_gpa": 81.205, "mean_coordination": 3.722, "mean_bond_length_angstrom": 1.609, "formation_energy_ev_per_atom": -2.373, "static_dielectric_constant": 4.414, "refractive_index": 1.581, "tauc_gap_ev": 5.052, "bulk_modulus_gpa": 57.248, "shear_modulus_gpa": 32.133, "electronic_dielectric_constant": 2.459, "hse06_gap_between_levels_at_gamma_ev": 4.66, "failures": [], "structure_from_the_learned_potential": {"cubic_cell_side_angstrom": 10.957, "positions_angstrom": {"B": [[0.744, 7.332, 4.623], [2.489, 10.01, 4.643], [0.381, 0.538, 9.212], [8.934, 7.718, 9.15], [8.049, 7.739, 0.707], [0.401, 9.598, 3.401], [6.396, 9.482, 6.977], [7.334, 8.756, 4.809]], "N": [[8.314, 7.693, 10.266], [1.816, 6.443, 4.32], [1.261, 10.241, 4.214], [3.712, 9.755, 4.998], [3.125, 4.793, 3.122], [9.598, 7.77, 7.902], [7.992, 4.92, 0.945], [3.524, 3.614, 0.277], [9.412, 6.05, 3.303], [6.232, 8.847, 5.707], [6.732, 7.306, 1.39], [2.334, 3.752, 8.985], [2.981, 10.025, 9.104], [4.695, 7.394, 3.663]], "O": [[1.364, 8.014, 8.143], [10.633, 10.088, 2.352], [4.579, 7.816, 8.892], [0.169, 7.499, 5.828], [0.029, 1.538, 1.146], [8.628, 8.69, 5.28], [9.051, 8.14, 1.553], [0.942, 3.961, 0.642], [7.587, 4.599, 9.346], [7.332, 2.42, 10.894], [10.449, 1.278, 8.488], [5.323, 9.988, 7.65], [2.774, 7.286, 1.81], [0.128, 8.132, 3.531], [10.007, 10.332, 6.731], [8.422, 1.518, 6.664], [7.64, 9.562, 7.564], [5.939, 5.958, 7.695], [2.332, 4.302, 6.048], [6.56, 2.648, 4.913], [1.425, 1.125, 9.887], [5.995, 0.608, 1.174], [7.268, 3.859, 6.971], [3.436, 0.175, 0.586], [7.458, 2.222, 2.562], [9.103, 3.382, 4.97], [5.388, 9.868, 10.286], [2.107, 5.983, 10.575], [3.987, 1.554, 9.402], [10.927, 1.825, 5.992], [9.808, 3.56, 2.195], [5.2, 3.714, 8.796], [9.684, 3.355, 10.515], [4.936, 9.339, 1.878], [8.682, 0.455, 1.338], [0.647, 5.581, 7.653], [4.974, 2.955, 2.699], [0.74, 3.619, 4.166], [3.299, 5.798, 7.975], [0.283, 10.133, 9.213], [10.096, 1.382, 3.586], [0.247, 6.745, 1.318], [5.103, 5.236, 1.428], [7.052, 4.679, 3.152], [4.142, 7.364, 6.27], [7.064, 8.781, 3.474], [1.537, 8.487, 10.776]], "Si": [[2.921, 0.507, 10.026], [6.468, 4.523, 8.19], [10.512, 2.575, 4.604], [9.001, 9.068, 6.824], [7.859, 2.84, 5.898], [1.653, 7.13, 0.659], [4.638, 8.421, 5.146], [2.114, 4.801, 7.608], [3.897, 3.151, 9.563], [1.956, 4.678, 4.469], [4.522, 6.752, 7.685], [3.198, 6.578, 3.21], [6.623, 5.655, 1.585], [10.085, 7.226, 2.398], [7.373, 1.381, 1.189], [4.582, 9.425, 8.957], [10.092, 0.625, 2.152], [8.798, 4.789, 2.507], [9.946, 0.975, 6.968], [4.916, 10.466, 0.755], [1.556, 9.118, 9.294], [10.61, 3.076, 0.86], [8.138, 3.816, 10.623], [5.824, 8.198, 2.581], [0.219, 7.139, 7.419], [4.071, 4.044, 1.871], [2.104, 4.373, 10.587], [6.426, 3.108, 3.384]]}}, "structure_relaxed_by_dft": {"cubic_cell_side_angstrom": 10.942, "positions_angstrom": {"B": [[0.739, 7.309, 4.625], [2.541, 10.0, 4.618], [0.372, 0.554, 9.209], [8.921, 7.711, 9.151], [8.034, 7.747, 0.716], [0.436, 9.568, 3.401], [6.394, 9.433, 7.001], [7.332, 8.728, 4.827]], "N": [[8.286, 7.682, 10.263], [1.809, 6.425, 4.305], [1.285, 10.157, 4.264], [3.798, 9.837, 4.929], [3.117, 4.776, 3.11], [9.582, 7.75, 7.894], [7.98, 4.945, 0.944], [3.546, 3.608, 0.253], [9.415, 6.029, 3.319], [6.233, 8.793, 5.732], [6.708, 7.317, 1.394], [2.332, 3.729, 8.968], [2.962, 10.01, 9.094], [4.684, 7.383, 3.677]], "O": [[1.353, 7.986, 8.157], [10.703, 10.08, 2.328], [4.513, 7.764, 8.918], [0.174, 7.474, 5.835], [10.934, 1.537, 1.092], [8.63, 8.684, 5.288], [9.038, 8.137, 1.572], [0.993, 3.93, 0.688], [7.549, 4.623, 9.326], [7.398, 2.434, 10.873], [10.425, 1.299, 8.484], [5.314, 9.923, 7.677], [2.781, 7.261, 1.798], [0.118, 8.115, 3.534], [10.006, 10.33, 6.73], [8.406, 1.532, 6.666], [7.643, 9.559, 7.571], [5.901, 5.971, 7.645], [2.289, 4.266, 6.025], [6.546, 2.626, 4.904], [1.429, 1.14, 9.867], [5.987, 0.644, 1.105], [7.283, 3.903, 6.932], [3.418, 0.191, 0.595], [7.456, 2.203, 2.555], [9.082, 3.369, 4.93], [5.345, 9.801, 10.314], [2.081, 5.967, 10.544], [4.006, 1.538, 9.387], [10.909, 1.825, 5.972], [9.777, 3.548, 2.177], [5.196, 3.699, 8.731], [9.717, 3.455, 10.475], [4.943, 9.379, 1.934], [8.661, 0.405, 1.344], [0.618, 5.548, 7.656], [4.974, 2.94, 2.68], [0.724, 3.605, 4.123], [3.275, 5.76, 7.911], [0.268, 10.133, 9.224], [10.102, 1.355, 3.56], [0.243, 6.721, 1.324], [5.085, 5.243, 1.441], [7.047, 4.661, 3.142], [4.062, 7.448, 6.29], [7.05, 8.777, 3.495], [1.519, 8.476, 10.777]], "Si": [[2.917, 0.512, 10.012], [6.455, 4.543, 8.148], [10.492, 2.561, 4.576], [9.006, 9.061, 6.833], [7.845, 2.843, 5.879], [1.645, 7.11, 0.656], [4.631, 8.444, 5.143], [2.082, 4.76, 7.587], [3.908, 3.139, 9.526], [1.941, 4.658, 4.445], [4.472, 6.751, 7.664], [3.195, 6.561, 3.206], [6.603, 5.666, 1.576], [10.068, 7.21, 2.406], [7.384, 1.379, 1.169], [4.549, 9.374, 8.977], [10.089, 0.603, 2.12], [8.78, 4.785, 2.509], [9.93, 0.988, 6.965], [4.9, 10.467, 0.775], [1.535, 9.108, 9.295], [10.602, 3.095, 0.846], [8.151, 3.862, 10.596], [5.813, 8.198, 2.596], [0.21, 7.113, 7.424], [4.066, 4.027, 1.86], [2.112, 4.355, 10.568], [6.418, 3.089, 3.373]]}}, "notes_on_the_results": {"known_limit": "Over the 6 cells of amorphous Si₇₉B₂₁ oxynitride with 24% N, 7 of the 47 B atoms have only two neighbours. The learned potential's fast quench often leaves such atoms, so boron's coordination here, and the properties that depend on it, needn't be a real glass's."}, "run_times": ["melt and quench on the learned potential PET-MAD-S 1.6 (with VASP's single points, to correct its pressure), 6 runs (97 to 105 atoms): 6,856 to 9,056 s each on 4 vCPUs (AMD EPYC).", "r²SCAN+rVV10 relaxation in VASP, 6 runs (97 to 105 atoms): 267 to 543 s each on 16 vCPUs (AMD EPYC, Intel Xeon).", "r²SCAN response to a field in VASP, 4 runs (97 to 105 atoms): 976 to 1,589 s each on 16 vCPUs (AMD EPYC, Intel Xeon).", "r²SCAN response to a field in VASP (again, by damped steps, as the Born charges had missed their sum rule), 2 runs (102 to 105 atoms): 1,677 to 2,331 s each on 16 vCPUs (AMD EPYC).", "r²SCAN+rVV10 force constants in VASP, 4 runs (97 to 105 atoms): 441 to 507 s each on 16 vCPUs (AMD EPYC, Intel Xeon).", "r²SCAN+rVV10 elastic constants in VASP, 6 runs (97 to 105 atoms): 582 to 1,439 s each on 16 vCPUs (AMD EPYC, Intel Xeon).", "HSE06 levels in VASP, 4 runs (97 to 105 atoms): 99 to 274 s each on 16 vCPUs (AMD EPYC, Intel Xeon).", "r²SCAN optical spectrum in VASP, 4 runs (97 to 105 atoms): 324 to 706 s each on 16 vCPUs (AMD EPYC, Intel Xeon)."]}